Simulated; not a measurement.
{"formula": "Mg2FeGa3", "space_group": "Cmcm", "property": "magnetic ground state among collinear orders", "method": {"name": "r²SCAN", "program": "dft", "known_error": "On metals of V to Ni other than oxides and halides in our tests, it told rightly whether a magnet has a net moment or is an antiferromagnet in 82 of 96, made strong magnets' net moments 14% too large on average, and gave moments to 13 of 22 that have no magnetic order. Its competing phases and elements may have used any of our builds. Put on one zero, their energies agreed within 0.13 meV per atom in nine of ten, but about one magnetic run in fifty ended in another state."}, "notes": ["The moments are spins alone, and a site's is that within a sphere whose radius is about 0.4 of its atom's shortest bond.", "A label such as Ga1 counts that element's sites, in the structure's order.", "The polarisation is averaged over about 0.1 eV.", "Moments that are too large can reverse the polarisation's sign, as they do in iron.", "r²SCAN puts the magnetic metals Cr, Fe and Co too low in energy beside many of their compounds, so one that has been made can seem unstable, most of all where that element is among its competing phases.", "In our tests r²SCAN made most magnetic metals' net moments too large, a few by over half. A weak moment can be several times too large, and even a large one may not be real."], "caution": "Some of these results are doubtful; see the notes after them.", "structure": {"cell": {"a": 5.392, "b": 8.579, "c": 8.435}, "sites": [["Mg", "8f", 0, 0.3263, 0.0659], ["Fe", "4c", 0, 0.8412, 0.25], ["Ga", "4a", 0, 0, 0], ["Ga", "8g", 0.2356, 0.5903, 0.25]], "relaxed_in": "r²SCAN", "starting_structure": "a calculated one, made by putting other elements into a structure from the Materials Project or the Crystallography Open Database and relaxing it with the learned potential PET-OMat"}, "values": {"magnetic_order": "ferromagnetic", "kind_of_order_is_decided_in_this_method": true, "net_moment_μB_per_formula_unit": 2.05, "magnetisation_T": 0.24, "site_moments_μB": {"Mg": -0.04, "Fe": 2.44, "Ga1": -0.04, "Ga2": -0.03}, "spin_polarisation_at_fermi_level_percent": 4, "list_of_orders": [{"order": "parallel spins", "energy_meV_per_magnetic_atom": 0}, {"order": "spins opposed in half of the Fe–Fe pairs at 5.03 Å, none at 5.06 Å and half at 7.22 Å", "energy_meV_per_magnetic_atom": 31}, {"order": "spins opposed in all of the Fe–Fe pairs at 5.03 Å, none at 5.06 Å and all at 7.22 Å", "energy_meV_per_magnetic_atom": 60}, {"order": "spins opposed in none of the Fe–Fe pairs at 5.03 Å, half at 5.06 Å and none at 7.22 Å", "energy_meV_per_magnetic_atom": 109}]}, "ground_state": {"method": "r²SCAN", "program": "dft", "energy_above_hull_meV_per_atom": 9}, "notes_on_the_results": {"notes": ["By their coarse meshes of k-points, the list's energies can be several meV off.", "This is the lowest state found from 11 collinear starts. The list's distances and energies, per Fe, are from rougher runs with fewer k-points, on the structure relaxed from parallel spins. With the two compared states relaxed and with the full k-points, the best other state lies 27 meV per Fe higher. The list leaves out further states, from +117 up."]}}